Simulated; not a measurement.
{"formula": "LiAlSiO4·H2O", "space_group": "Pna2_1", "property": "elastic stiffness", "method": {"name": "r²SCAN, from the stresses under small strains with the atoms relaxed, at 0 K", "program": "dft", "known_error": "In our tests of r²SCAN on semiconductors and insulators without moments, the bulk modulus was typically 6% from the measured one (167 crystals), and the shear modulus 4%, mostly too high (57)."}, "notes": ["The remaining notes are on the crystal's structure and ground state.", "The gap in r²SCAN is typically 20 to 30% too narrow, by our tests."], "caution": "Some of these results are doubtful; see the notes after them.", "structure": {"cell": {"a": 10.465, "b": 8.122, "c": 4.962}, "sites": [["Li", "4a", 0.1907, 0.1857, 0], ["Al", "4a", 0.1549, 0.5852, 0.0061], ["H", "4a", -0.019, 0.0471, 0.123], ["H", "4a", 0.0255, 0.8307, 0.3732], ["Si", "4a", 0.1441, 0.3751, 0.5072], ["O", "4a", 0.0042, 0.6662, 0.069], ["O", "4a", 0.0233, 0.0816, 0.9578], ["O", "4a", 0.1724, 0.3989, 0.1866], ["O", "4a", 0.184, 0.5447, 0.6639], ["O", "4a", 0.2305, 0.2245, 0.6222]], "relaxed_in": "r²SCAN", "starting_structure": "a measured one from the Crystallography Open Database"}, "values": {"bulk_modulus_GPa": null, "shear_modulus_GPa": null, "young_modulus_GPa": null, "poisson_ratio": null, "elastically_stable": null, "elastic_constants_GPa": null, "density_g_per_cm3": 2.27}, "ground_state": {"method": "r²SCAN", "program": "dft", "energy_above_hull_meV_per_atom": 5, "magnetic_order": "none"}, "notes_on_the_results": {"notes": ["A strain of about 1% moves atoms by up to 0.16 Å, too far for the stresses to be taken as linear in it, so there are no reliable elastic constants. The crystal is very soft along that motion, or unstable. Atoms of the site H2, counting that element's sites in the structure's order, move furthest, one of them roughly along [10−1], under the strain ε₁ = −1%, ε₄ = −1.5% (x along a and y in the plane of a and b).", "A linear fit to the stresses all the same gives, in GPa, C₁₁ = 108, C₁₂ = 60.7, C₁₃ = 32.3, C₂₂ = 92.2, C₂₃ = 28.9, C₃₃ = 120, C₄₄ = 52.2, C₅₅ = 27.8, C₆₆ = 40.7 (atoms relaxed under strains of about 1%, x along a and y in the plane of a and b). Hill's mean of those gives a bulk modulus of 62.3 GPa and a shear modulus of 35.0 GPa. These numbers may be far off, and don't count as results."]}, "run_times": {"this_property": ["r²SCAN relaxation in a fixed cell for the elastic constants, 6 runs (40 atoms, 54 k-points): from 33 s (6 steps) to 53 s (7 steps) on 16 vCPUs (AMD EPYC), summing to 4.0 min."]}}